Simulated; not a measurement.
{"formula": "Zr5Te6", "space_group": "P-3m1", "property": "surface energy and work function", "of": {"face": "(0 0 0 1)", "terminations": ["3 Te, with 3 Te at 0.26 Å and 7 Zr at 2.06 Å beneath it as cut", "3 Te, with 7 Zr at 2.06 Å, 3 Te at 3.54 Å, 3 Te at 3.81 Å, 3 Te at 4.12 Å and Zr at 5.54 Å beneath it as cut"]}, "method": {"name": "r²SCAN+rVV10 on a slab", "program": "dft", "known_error": "In our r²SCAN tests, work functions were 0.2 eV too low on average and up to 0.7 (37 faces of 16 crystals), and five elements' mean surface energies within 21% of measurement; compounds' are untested."}, "notes": ["The surface stress is rough: in our test on one face of a metal, it went from 0.8 to 1.9 N/m with the mesh and the thickness.", "The cut isn't flat, but goes round some atoms.", "The cut breaks 15.0 Zr–Te (2.91 to 3.05 Å) and 5.0 Zr–Zr (3.64 Å) bonds per nm², for the two new faces together.", "The slab's two sides differ, so its energy and stress are their means, and any pair of numbers is in the order of the terminations.", "The slab is bare and stoichiometric. A learned potential (PET-OMat) chose its cut and starting positions, from which r²SCAN+rVV10 relaxed it, with its middle held. A reconstruction may have been missed, and no other thickness was tried.", "The values leave out spin–orbit coupling."], "structure": {"cell": {"a": 11.764, "c": 7.111}, "sites": [["Zr", "1a", 0, 0, 0], ["Zr", "2d", "1/3", "2/3", 0.4888], ["Zr", "6g", 0.2976, 0, 0], ["Zr", "6h", 0.3634, 0, 0.5], ["Te", "6i", 0.1068, 0.8932, 0.2898], ["Te", "6i", 0.2244, 0.7756, 0.7546], ["Te", "6i", 0.441, 0.559, 0.2083]], "relaxed_in": "r²SCAN+rVV10", "starting_structure": "a calculated one from the Materials Project", "slab": {"atoms": 66, "thickness_A": 14.2, "surface_cell": {"a": 11.76, "b": 11.76, "gamma": 120.0}}}, "values": {"mean_surface_energy_J_per_m2": 0.98, "work_function_eV": [4.76, 4.2], "mean_tensile_surface_stress_averaged_over_directions_N_per_m": 0.2, "outer_atoms_move_out_from_slab_middle_A": [{"Te": -0.2}, {"Te": -0.02}]}, "ground_state": {"method": "r²SCAN+rVV10", "program": "dft", "energy_above_hull_meV_per_atom": 21, "magnetic_order": "none"}, "run_times": {"this_property": ["The learned potential PET-OMat, first guess at the structure, which DFT may not use (33 atoms): 11 s on 4 vCPUs (AMD EPYC).", "The learned potential PET-OMat, screening and relaxations of candidate slabs, 4 runs: from 56 s (at most 112 atoms, 1 face) to 4.1 min (at most 141 atoms, 3 faces) on 16 vCPUs, summing to 8.9 min.", "r²SCAN+rVV10 relaxation in a fixed cell, 4 runs (66 atoms, cell with vacuum): from 1.7 min (16 k-points, 6 steps) to 3.8 min (12 k-points, 6 steps) on 16 vCPUs (AMD EPYC), summing to 9.6 min.", "r²SCAN+rVV10 single point, 7 runs: from 34 s (33 atoms, 250 k-points) to 3.1 min (66 atoms, 24 k-points, cell with vacuum) on 16 vCPUs (AMD EPYC), summing to 11 min.", "Together these used 7.8 vCPU-hours.", "These runs were for 4 cuts of its faces together."]}}